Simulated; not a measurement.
{"formula": "RbLi6NpO6", "space_group": "R-3m", "property": "relaxed structure and formation energy", "method": {"name": "r²SCAN+U (U = 1 eV on Np)", "program": "dft", "known_error": "On 18 oxides and halides of Np and Pu in our tests, each left out of the fit of its elements' energies, it missed measured formation enthalpies by 0.04 eV per atom on average, but, partly against estimated enthalpies, it put some halides 0.05 to 0.27 too low."}, "notes": ["A learned potential took the relaxation's first steps, and DFT finished it. No distortion of lower symmetry was looked for, except any that an order of spins or orbitals brings, so the crystal may be unstable against one.", "The values with spin–orbit coupling rest on a further run, with no atom moved and the spins started along c. All the others leave it out.", "The hull is built from a list of measured and predicted phases of these elements, in the same method. Most of those were relaxed by a learned potential and then loosely by DFT, which in a few left the potential's cell as it was.", "The energies of the metals with a U, and of O₂, F₂ and Cl₂, each have a shift that is fitted to measured formation enthalpies.", "The formation energy is relative to bcc Rb, bcc Li, Np's fitted energy and O₂'s fitted energy.", "Our list of phases has no other structure of this formula, so none was compared.", "The moments on neptunium are the spins alone, without the orbital moment, which opposes the spin and is usually as large or larger. The real moments on neptunium, and their order, may be quite different, or they may vanish.", "Neptunium has no stable isotope, so this crystal is radioactive.", "The formation energy isn't corrected for spin–orbit coupling.", "In our tests on NpO₂ and PuO₂, the gap in r²SCAN+U was 0.9 to 1.4 eV too narrow (against the measured gaps in McCleskey et al., J. Appl. Phys. 113, 013515, 2013).", "With spin–orbit coupling a gap in r²SCAN+U is usually too narrow, so it needn't be nearer the real one than the gap without.", "r²SCAN+U can choose the wrong magnetic order, or give one to a crystal that really has none."], "caution": "Some of these results are doubtful; see the notes after them.", "structure": {"cell": {"a": 8.516, "c": 7.397}, "sites": [["Rb", "3a", 0, 0, 0], ["Li", "18g", 0.3477, 0, 0.5], ["Np", "3b", 0, 0, 0.5], ["O", "18h", 0.1259, 0.8741, 0.6509]], "relaxed_in": "r²SCAN+U (U = 1 eV on Np)", "before_relaxation": {"source": "a guess, made by putting other elements into another crystal's structure, and relaxing or resizing it with learned potentials", "space_group": "R-3m", "cell": {"a": 8.477, "c": 7.374}, "sites": [["Rb", "3a", 0, 0, 0], ["Li", "18g", 0.3475, 0, 0.5], ["Np", "3b", 0, 0, 0.5], ["O", "18h", 0.1259, 0.8741, 0.6503]]}}, "values": {"formation_energy_eV_per_atom": -2.408, "energy_above_hull_meV_per_atom": 0, "band_gap_eV": 1.79, "gap_is_direct": false, "least_direct_gap_eV": 1.9, "density_g_per_cm3": 4.93, "volume_Å3_per_atom": 11.06, "magnetic_order": "ferromagnetic", "kind_of_order_is_decided_in_this_method": false, "net_moment_μB_per_formula_unit": 2.0, "band_gap_with_spin_orbit_eV": 1.62, "dimensions_of_bonding": 3, "is_polar": false, "nearest_neighbours_Å": {"Li–O": 1.97, "Np–O": 2.17, "Rb–Li": 3.04}, "neighbours": {"Rb": "12 Li at 3.04 Å and 12 O (6 at 3.06 and 6 at 3.18 Å) [distorted RbO₁₂ icosahedron]", "Li": "4 O (2 at 1.97 and 2 at 1.98 Å), 5 Li (2 at 2.47, 1 at 2.59 and 2 at 2.96 Å), 1 Np at 2.96 Å and 2 Rb at 3.04 Å", "Np": "6 O at 2.17 Å [NpO₆ octahedron, angles 84 to 96°]", "O": "4 Li (2 at 1.97 and 2 at 1.98 Å), 1 Np at 2.17 Å and 2 Rb at 3.06 and 3.18 Å"}, "shortest_distances_of_other_pairs_Å": {"Rb–Np": 3.7}, "lowest_mixture_of_other_formulas": [{"formula": "Li2O", "space_group": "Fm-3m", "share_of_atoms": 0.643, "formation_energy_eV_per_atom": -2.031, "structure_is_from": "the Materials Project"}, {"formula": "Rb2NpO4", "space_group": "I4/mmm", "share_of_atoms": 0.25, "formation_energy_eV_per_atom": -2.655, "structure_is_from": "the Materials Project"}, {"formula": "NpO2", "space_group": "Fm-3m", "share_of_atoms": 0.107, "formation_energy_eV_per_atom": -3.662, "structure_is_from": "the Materials Project"}], "energy_above_that_mixture_meV_per_atom": -46}, "notes_on_the_results": {"notes": ["The lowest orders that were compared lie within 1 meV per magnetic atom of each other, so in this method the crystal would order only below about 10 K, if at all, unless other pairs of spins couple more strongly.", "Through its 4 O, Li shares edges with 3 Li and 1 Np, and corners with 6 Li (Li–O–Li 96 to 140°) and 2 Np. Through its 6 O, Np shares edges with 6 Li, and corners with 12 Li. That count leaves out Rb.", "The relaxed crystal is itself among the listed phases, one built by analogy with a form of RbLi₆TaO₆.", "The magnetic order is undecided, since the lowest states are too close to rank with confidence.", "The gap depends on the order: in r²SCAN+U and on the same k-points, another state, with opposed spins and no net moment, has a gap that is 0.11 eV wider.", "An order of the f orbitals strains the crystal by up to 0.4% and shifts atoms by up to 0.01 Å, which is averaged out in the structure that is given.", "Occupations of the f shells' natural orbitals, out of 1 for each spin, with U = 1 eV on Np: Np, majority 1.00 × 2, 0.30, 0.29, 0.18, 0.10, 0.08 and minority 0.19, 0.17 × 2, 0.09, 0.07, 0.05, 0.00. These 5f orbitals are found without spin–orbit coupling, which would mix them, so the real states are combinations of them.", "The electrons with a U may settle in several states, and this is the lowest that a search found in this cell. The orbitals with a U have less symmetry than the starting structure, and the atoms were free to follow.", "The band gap is indirect, from the zone-boundary point k = (0, 1, 0.5) to the zone-boundary point k = (0.5, 0, 0.5). Both edges of the gap belong to the majority spin. The least direct gap within one spin lies at the zone-boundary point k = (0, 1, 0.5). Here k is in the reciprocal axes of the conventional cell."]}, "run_times": {"relaxation_and_ground_state": ["The learned potential PET-OMat, first guess at the structure, which DFT may not use (14 atoms): 6 s on 4 vCPUs (AMD EPYC).", "r²SCAN+U single point, 14 runs (14 atoms): from 9 s (63 k-points, light settings) to 70 s (75 k-points, spin-polarised) on 4 vCPUs (Intel Xeon), summing to 7.8 min.", "r²SCAN+U single point, 5 runs (spin-polarised): from 12 s (28 atoms, 32 k-points, light settings) to 82 s (56 atoms, 24 k-points, light settings) on 16 vCPUs (Intel Xeon), summing to 2.3 min.", "r²SCAN+U search for the lowest filling of the orbitals, 3 runs (14 atoms, spin-polarised, light settings): from 18 s (18 k-points) to 1.8 min (3×3×3 k-mesh) on 4 vCPUs (Intel Xeon), summing to 3.5 min.", "r²SCAN+U relaxation, 6 runs (spin-polarised): from 32 s (14 atoms, 240 k-points, 2 steps) to 4.2 min (28 atoms, 144 k-points, 2 steps) on 16 vCPUs, summing to 12 min.", "r²SCAN+U single point with band energies, 3 runs (14 atoms, 288 k-points, spin-polarised): from 33 s (bands at 48 k-points) to 60 s (bands at 50 k-points) on 16 vCPUs (Intel Xeon), summing to 2.1 min.", "r²SCAN+U single point with band energies (14 atoms, 45 k-points, bands at 18 k-points, spin-polarised): 39 s on 4 vCPUs (Intel Xeon).", "r²SCAN+U+SOC single point with band energies, 2 runs (14 atoms, 45 k-points): 41 s (bands at 18 k-points) and 74 s (with a search for the band edges over many further k-points) on 16 vCPUs.", "Together these used 5.7 vCPU-hours."]}}